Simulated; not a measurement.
{"formula": "La2Mg3Ag9", "space_group": "C222", "property": "relaxed structure and formation energy", "method": {"name": "r²SCAN", "program": "dft", "known_error": "On alloys and other crystals with few anions or none in our tests, it missed measured formation enthalpies by 0.05 eV per atom and volumes by 1.5% on average. Its competing phases and elements may have used any of our builds. Put on one zero, their energies agreed within 0.13 meV per atom in nine of ten, but about one magnetic run in fifty ended in another state."}, "notes": ["A learned potential took the relaxation's first steps, and DFT finished it. No distortion of lower symmetry was looked for, except any that an order of spins or orbitals brings, so the crystal may be unstable against one.", "The hull is built from a list of measured and predicted phases of these elements, in the same method. Most of those were relaxed by a learned potential and then loosely by DFT, which in a few left the potential's cell as it was.", "In our tests the cohesive energies of 22 transition metals missed by 0.4 eV per atom on average, and a compound carries its elements' errors in proportion.", "The states at the Fermi level are averaged over about 0.1 eV.", "A label such as Mg1 counts that element's sites, in the structure's order.", "The formation energy is relative to double hcp La, hcp Mg and fcc Ag.", "Our list of phases has no other structure of this formula, so none was compared.", "The relaxed crystal is itself among the listed phases, one from the Materials Project."], "values": {"formation_energy_eV_per_atom": -0.259, "energy_above_hull_meV_per_atom": 0, "cohesive_energy_eV_per_atom": 3.03, "band_gap_eV": 0.0, "states_at_fermi_level_per_eV_per_atom": 0.45, "unenhanced_sommerfeld_coefficient_mJ_per_K2_per_mol_of_atoms": 1.06, "density_g_per_cm3": 7.62, "volume_Å3_per_atom": 20.57, "magnetic_order": "none", "dimensions_of_bonding": 3, "is_polar": false, "nearest_neighbours_Å": {"Ag–Ag": 2.78, "Mg–Ag": 2.78, "Mg–Mg": 2.78, "La–Ag": 3.11}, "neighbours": {"La": "12 Ag at 3.11 to 3.43 Å", "Mg1 and Mg2": "2 Mg at 2.78 Å and 8 Ag at 2.95 Å", "Mg3": "10 Ag (2 at 2.78, 4 at 2.96 and 4 at 2.97 Å)", "Ag1": "2 Mg at 2.78 Å and 8 Ag (4 at 2.96 and 4 at 2.97 Å)", "Ag2": "4 Ag (2 at 2.79 and 2 at 2.99 Å), 4 Mg at 2.95 Å and 3 La (1 at 3.14 and 2 at 3.43 Å)", "Ag3": "6 Ag (2 at 2.78, 2 at 2.96 and 2 at 3.02 Å), 2 Mg at 2.96 Å and 3 La (1 at 3.11 and 2 at 3.38 Å)", "Ag4": "5 Ag at 2.78 to 3.01 Å, 3 Mg (2 at 2.95 and 1 at 2.97 Å) and 3 La (1 at 3.12, 1 at 3.40 and 1 at 3.41 Å)"}, "shortest_distances_of_other_pairs_Å": {"La–Mg": 3.84}, "lowest_mixture_of_other_formulas": [{"formula": "La14Ag51", "space_group": "P-6", "share_of_atoms": 0.404, "formation_energy_eV_per_atom": -0.253, "structure_is_from": "the Materials Project"}, {"formula": "LaMg2Ag4", "space_group": "I4/mmm", "share_of_atoms": 0.391, "formation_energy_eV_per_atom": -0.273, "structure_is_from": "OQMD"}, {"formula": "MgAg", "space_group": "Pm-3m", "share_of_atoms": 0.205, "formation_energy_eV_per_atom": -0.211, "structure_is_from": "the Materials Project"}], "energy_above_that_mixture_meV_per_atom": -6}, "structure": {"cell": {"a": 5.555, "b": 10.172, "c": 10.193}, "sites": [["La", "4k", 0.25, 0.25, 0.7469], ["Mg", "2a", 0, 0, 0], ["Mg", "2b", 0, 0.5, 0], ["Mg", "2c", 0.5, 0, 0.5], ["Ag", "2d", 0, 0, 0.5], ["Ag", "4k", 0.25, 0.25, 0.0548], ["Ag", "4k", 0.25, 0.25, 0.4417], ["Ag", "8l", 0.2498, 0.4436, 0.2486]], "relaxed_in": "r²SCAN", "before_relaxation": {"source": "a calculated one from the Materials Project", "space_group": "C222", "cell": {"a": 5.57, "b": 10.157, "c": 10.18}, "sites": [["La", "4k", 0.25, 0.25, 0.7473], ["Mg", "2a", 0, 0, 0], ["Mg", "2b", 0, 0.5, 0], ["Mg", "2c", 0.5, 0, 0.5], ["Ag", "2d", 0, 0, 0.5], ["Ag", "4k", 0.25, 0.25, 0.0546], ["Ag", "4k", 0.25, 0.25, 0.4429], ["Ag", "8l", 0.2499, 0.444, 0.2494]]}}, "notes_on_the_results": {"notes": ["No lower state came from starting with parallel or opposed spins."]}, "run_times": {"relaxation_and_ground_state": ["The learned potential PET-MAD, first guess at the structure, which DFT may not use (14 atoms): 11 s on 4 vCPUs (Intel Xeon).", "r²SCAN single point, 11 runs: from 27 s (14 atoms, 144 k-points, light settings) to 78 s (28 atoms, 60 k-points, spin-polarised, light settings) on 4 vCPUs, summing to 9.0 min.", "r²SCAN single point (28 atoms, 72 k-points, spin-polarised, light settings): 5 s on one H100 GPU.", "r²SCAN single point (28 atoms, 60 k-points, spin-polarised, light settings): 30 s on 16 vCPUs (AMD EPYC 9R14).", "r²SCAN relaxation (14 atoms, 144 k-points, 4 steps): 63 s on 4 vCPUs (Intel Xeon 6975P-C).", "r²SCAN single point with band energies (14 atoms, 180 k-points, bands at 160 k-points): 69 s on 4 vCPUs (AMD EPYC 9R45).", "Together these used 54 vCPU-minutes and 5 s of an H100."]}}